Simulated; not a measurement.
{"formula": "Ca2Pd3Cu", "space_group": "R-3m", "property": "optical response and colour of a metal", "method": {"name": "r²SCAN", "program": "dft", "known_error": "In our tests on 21 metals, its reflectance near 633 nm missed the measured one by 4 percentage points in the median, but by 19 to 28 in copper, TiN and AuAl₂, and in an earlier test by 38 in VN."}, "notes": ["The spectrum is that of independent particles, without local fields or spin–orbit coupling. The free electrons' damping isn't calculated, but taken as 0.1 eV. The transitions between bands are smeared by 0.1 eV, and their lifetimes, which would smooth peaks and dips, are left out.", "A reflectance is a flat surface's at normal incidence, and the colour is that of its mirror reflection in daylight. They and ε are means over polarisations. The film is free-standing and has that mean ε, and the sunlight is AM1.5G. The sphere is far smaller than the wavelength, and a value for a range is a mean over photon energy.", "The lowest plasmon is taken as the first energy at which ε₁ rises through zero with an ε₂ under 2, or under 5 if that zero is sharp. The strongest peak of energy loss can lie far higher. Over 8 eV ε₁ often grazes zero, so the plasmon can be many eV wide, and another zero could have counted. Its energy hasn't been tested against measurement."], "structure": {"cell": {"a": 5.506, "c": 12.482}, "sites": [["Ca", "6c", 0, 0, 0.3728], ["Pd", "9d", 0.5, 0, 0.5], ["Cu", "3a", 0, 0, 0]], "relaxed_in": "r²SCAN", "starting_structure": "a calculated one from the Alexandria database"}, "values": {"unscreened_plasma_energy_of_free_electrons_eV": 4.29, "least_unscreened_plasma_energy_over_polarisations_eV": 4.15, "polarisation_of_plasmon_and_onset": "none, as they are those of the mean ε", "lowest_plasmon_eV": 9.02, "interband_onset_eV": null, "reflectance_percent": {"450 nm": 50, "550 nm": 58, "633 nm": 58, "650 nm": 59}, "permittivity_at_633_nm": {"ε1": -5.1, "ε2": 18}, "interband_ε2": {"0.5 eV": 37, "0.75 eV": 36, "1 eV": 32, "1.25 eV": 24, "1.5 eV": 23, "2 eV": 17, "3 eV": 10, "5 eV": 5.1}, "plasmonic_quality_−ε1/ε2_at_633_nm": 0.29, "colour_CIELAB": {"L*": 80, "a*": -2, "b*": 6, "C*": 6}, "sunlight_absorbed_by_an_opaque_piece_percent": 40, "daylight_through_a_10_nm_film_percent": 28, "width_of_hyperbolic_range_eV": 0.0, "absorption_of_a_small_sphere_in_water_um2_per_um3": {"400 to 700 nm": 21, "700 to 1350 nm": 5.8}, "mean_interband_ε2_from_800_to_2500_nm": 30}, "ground_state": {"method": "r²SCAN", "program": "dft", "energy_above_hull_meV_per_atom": 0, "magnetic_order": "none"}, "notes_on_the_results": {"notes": ["The free electrons' plasma energy is 4.29 eV (4.2 across c and 4.6 along c). With the transitions between bands, the lowest plasmon lies at 9.02 eV, where the mean ε₁ rises through zero and ε₂, with the free electrons' part, is 1.3.", "The mean ε₂ of the transitions between bands is already over 1 at 0.3 eV, the lowest energy that is looked at, so no onset is given. A clear window, in which it stays under 1 just above the plasmon, is looked for only where the plasmon lies under 5 eV.", "At 633 nm, depending on the polarisation, it reflects 60% across c and 55% along c, a contrast of 4 points by the unrounded values.", "The absorption of a small sphere of it in water has no strong, clear peak between 0.5 and 5 eV, but rises to 91 μm² per μm³ by 5 eV. The sphere's plasmon needs ε₁ near −3.5 and a small ε₂.", "From 4.37 eV to 4.67 eV, ε₁ is negative for one polarisation and positive for another, and that is the widest of several such stretches. But to count as hyperbolic it has to be larger in size than ε₂ in both, and no such range is 0.05 eV wide. Within that stretch it comes nearest at 4.52 eV, where ε is −0.62 + 5.4i across c and 0.60 + 6.1i along c."]}, "run_times": {"this_property": ["r²SCAN single point with independent-particle optics (6 atoms, 676 k-points, 58 empty bands, k·p interpolation between the k-points): 26 min on 4 vCPUs (AMD EPYC)."]}}